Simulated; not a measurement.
{"formula": "TmCu4Ag", "space_group": "F-43m", "property": "plasma frequency and Fermi velocity", "method": {"name": "r²SCAN", "program": "Our DFT code and BoltzTraP2 26.3.1", "known_error": "In our tests on 28 metals, its plasma frequencies missed the measured ones by 13% in the median and were mostly too high, most of all in the magnets Fe and FeSn, at 1.7 and 2.6 times the measured."}, "notes": ["BoltzTraP2 interpolated the bands from 511 irreducible k-points. The sums over the Fermi surface are at 300 K, without spin–orbit coupling. The plasma frequency is Drude's, unscreened. All electrons are taken to have one mean free path λ, which isn't calculated. Correlations that make electrons heavier are left out.", "The remaining notes are on the crystal's structure and ground state.", "Tm is calculated as trivalent, with its 4f electrons held in the core, so their moment and levels are left out. Its PAW file is pslibrary's, regenerated with an added f projector that was set by agreement with VASP."], "structure": {"cell": {"a": 7.028}, "sites": [["Tm", "4a", 0, 0, 0], ["Cu", "16e", 0.6242, 0.6242, 0.6242], ["Ag", "4c", 0.25, 0.25, 0.25]], "relaxed_in": "r²SCAN", "starting_structure": "a calculated one from the Materials Project"}, "values": {"plasma_frequency_eV": 4.01, "rms_fermi_velocity_1e5_m_per_s": 3.87, "resistivity_times_mean_free_path_1e-16_ohm_m2": 13.6}, "ground_state": {"method": "r²SCAN", "program": "our DFT code", "energy_above_hull_meV_per_atom": 0, "magnetic_order_without_4f_moments": "none"}, "notes_on_the_results": {"notes": ["On their own k-mesh, these sums have 0.59 states per eV and atom at the Fermi level."]}, "run_times": {"this_property": ["Our DFT code, r²SCAN single point with band energies, 6 runs (6 atoms, 8×8×8 k-mesh): from 13 s (bands at 45 k-points) to 74 s (bands at 320 k-points) on 4 vCPUs, summing to 3.8 min.", "Our DFT code, r²SCAN single point with band energies (6 atoms, 8×8×8 k-mesh, bands at 511 k-points): 13 s on 16 vCPUs (AMD EPYC).", "BoltzTraP2, band interpolation and Boltzmann transport, 4 runs (6 atoms, 4 bands): from 8 s (45 irreducible k-points) to 13 s (511 irreducible k-points) on 4 vCPUs (Intel Xeon), summing to 42 s.", "Together these used 21 vCPU-minutes."]}}